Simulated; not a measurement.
{"material": "amorphous SiO₂/largely crystalline HfO₂ with an oxide layer of 50% Pm and 50% Sm, at 10.9×10¹⁴ cations/cm²", "family": "thinner and thicker dipole layers between amorphous silica and largely crystalline hafnia", "design": {"dopant": "Pm", "codopant": "Sm", "share": 50, "cations": 12}, "added_cations_1e14_per_cm2": {"Pm": 5.44, "Sm": 5.44}, "method": "Learned potentials made this structure. NEP89 quenched the two films, and PET-MAD relaxed them, and then, with every mass set to 25 u, melted the middle of the stack at 5000 K, held it at 3200 K for 4.5 ps, cooled it to 1400 K in 9 ps and then to 100 K, and relaxed it. r²SCAN in our DFT code at 500 eV (PAW, Γ point, dipole correction) then relaxed it for up to 12 steps, towards 0.12 eV/Å. Atoms tagged 0 stayed where the potentials put them, and those tagged 2 moved as one body. The undoped stacks' and crystalline oxides' values were calculated beforehand in our DFT code, with the same PAW files. A threshold shift is the vacuum step of a blank, which is the same stack with a layer of HfO₂, less this stack's. The learned potential is poor for open 4f shells, so it melted La in place of Pm, and only the DFT relaxation tells the two apart. There Pm is trivalent, with its 4f electrons held in the core, so their levels are left out of the gap. The learned potential is poor for open 4f shells, so it melted Y in place of Sm, and only the DFT relaxation tells the two apart. There Sm is trivalent, with its 4f electrons held in the core, so their levels are left out of the gap. The blank's layer has as many cations as this one. What HSE06 adds to the blank is taken from a blank with eight. No cell was tested for whether bonds still join the silica to the hafnia.", "check_against_measurements": "At this dose the method failed its check. With La, Al and Y, mean shifts from the blank were 0.37 V off, where predicting no shift gives 0.29, though the three came out in the measured order. From the stack with no layer, which wasn't the check's zero, they were 0.20 V off. The measured values were interpolated or scaled from other doses, and the other elements and quantities are unchecked at this one. No measured shift was compared for Pm. No measured shift was compared for Sm.", "limits": "There is no silicon channel, gate metal or fixed charge, and the layer was put at the interface by hand. The potentials have no explicit long-range electrostatics. PET-MAD's energies favour large dipoles more than r²SCAN's do, so it probably exaggerates differences between layers. The slab's free faces can set its gap. The melt's height is fixed by an assumed volume for each oxide, which the added thickness mostly repeats.", "note": "This is one small glass. Its step scatters from glass to glass by 0.6 to 1.2 V, depending on the layer, so only the mean of many is a prediction. A state's shares are as our DFT code divides it among the atoms, and another division would give other shares.", "caution": "Some of these results are doubtful; see the notes after them.", "zero_of_the_shifts": "The blank only adds HfO₂ to HfO₂, which should shift nothing, yet its vacuum step lies 0.41 ± 0.05 V from that of the stack with no layer, for an unknown cause. So the zero of these shifts is unsure by about that much, and those from the blank were mostly more negative than the measured ones.", "threshold_shift_of_all_cells_V": {"mean": -0.766, "standard_error": 0.071, "cells": 128, "mean_from_the_stack_with_no_layer": -0.356}, "r2SCAN": {"vacuum_step_hafnia_less_silica_eV": -1.948, "slab_gap_eV": 3.481, "highest_filled_state_shares": {"O": 0.94, "Si": 0.0, "Hf": 0.01, "Pm": 0.01, "Sm": 0.03}, "lowest_empty_state_shares": {"O": 0.39, "Si": 0.0, "Hf": 0.61, "Pm": 0.0, "Sm": 0.0}, "threshold_shift_V": 0.802, "largest_force_left_eV_per_angstrom": 0.639, "dopants": {"Pm": {"effective_coordination_number": 5.05, "oxygen_bond_angstrom": 2.351, "share_of_its_oxygens_on_Si": 0.42, "share_of_its_oxygens_on_Hf": 0.35}, "Sm": {"effective_coordination_number": 5.36, "oxygen_bond_angstrom": 2.342, "share_of_its_oxygens_on_Si": 0.56, "share_of_its_oxygens_on_Hf": 0.16}}, "Si_O_Si_bridges": 41, "oxygens_on_one_Si": 14, "O_O_bonds": 0}, "structure_from_the_learned_potentials": {"cell_angstrom": [10.5, 10.5, 30.0], "elements": "O Si Si O O Si Si O O Si O O Si O O O O O Si O O O O O O O O O Si O O Si O O O Si Si O O O Si O O O Si O O Si O O Si Si Si O Si O O O O Si O O Si Si Si O Si Si O O O O O O Hf O Hf Hf O O O O Hf Hf O Hf O O O O O O Hf Hf O O Hf Hf O O Hf O O Hf Hf O O O O Hf Hf O O Hf O O Hf O O O O O Hf O O Hf O Hf O Hf O O O O Hf O O O Hf O O O O Hf O Pm O Sm O Sm O Pm Pm Pm Pm Sm O O O O Sm Sm Sm O O O O O O Pm O O O O", "tags": "011101000001011010001111010101010000000011110111101000111001010111011001112211222121221112221211221122122221111211211122121212111222221211221121111111111111111111111111111111", "positions_angstrom": [[0.079, 10.281, 7.393], [6.511, 5.361, 14.647], [9.231, 4.226, 13.703], [3.453, 1.685, 10.594], [1.404, 2.57, 7.189], [6.602, 3.688, 8.689], [5.028, 10.358, 6.757], [2.867, 2.865, 5.079], [10.083, 4.404, 7.413], [9.795, 4.608, 5.801], [2.537, 8.238, 8.161], [7.817, 4.014, 9.774], [1.362, 2.436, 5.568], [7.588, 4.488, 13.747], [4.033, 9.175, 10.627], [9.0, 10.304, 5.234], [8.305, 6.71, 9.643], [5.268, 10.115, 8.336], [1.043, 3.939, 7.989], [8.203, 4.44, 5.45], [8.547, 9.132, 8.622], [3.057, 6.873, 11.809], [1.057, 2.184, 11.922], [0.784, 9.08, 9.801], [4.459, 1.349, 6.454], [5.719, 4.442, 15.718], [0.972, 0.906, 5.177], [6.445, 5.933, 11.311], [0.024, 10.211, 5.755], [8.701, 4.559, 16.932], [4.045, 9.175, 6.224], [5.023, 1.943, 10.669], [6.815, 3.069, 7.233], [0.403, 8.743, 5.234], [2.076, 5.134, 7.594], [9.358, 0.05, 8.445], [3.682, 5.298, 7.816], [0.218, 3.483, 5.041], [10.279, 6.094, 5.351], [7.656, 1.917, 5.114], [7.202, 5.555, 9.979], [9.986, 4.294, 12.216], [1.269, 9.074, 14.985], [0.73, 3.627, 9.59], [0.621, 7.326, 5.974], [2.007, 4.613, 11.543], [5.922, 0.51, 10.647], [5.327, 9.689, 9.869], [6.396, 8.462, 10.072], [2.228, 7.192, 5.764], [8.962, 5.916, 16.066], [4.264, 2.882, 5.925], [7.805, 0.562, 5.979], [8.265, 0.832, 7.524], [9.481, 10.325, 11.33], [5.515, 2.756, 9.391], [6.182, 5.282, 8.664], [6.435, 10.212, 5.975], [4.238, 3.925, 7.182], [2.558, 5.889, 10.624], [4.31, 6.599, 7.062], [1.273, 6.541, 9.866], [3.308, 7.849, 6.772], [0.717, 3.603, 11.248], [1.118, 7.85, 8.861], [9.691, 0.647, 9.898], [7.058, 3.302, 5.662], [8.024, 8.275, 9.856], [3.66, 5.461, 9.486], [5.545, 3.432, 5.045], [0.199, 7.421, 7.559], [0.293, 9.951, 12.224], [6.877, 10.454, 17.102], [2.148, 1.759, 19.681], [4.33, 3.841, 23.434], [0.448, 3.844, 24.908], [6.032, 9.108, 20.757], [0.513, 9.004, 20.829], [5.746, 5.596, 22.951], [3.216, 5.591, 23.146], [2.89, 0.34, 24.956], [9.758, 7.342, 21.329], [6.994, 2.09, 24.534], [0.474, 5.54, 20.886], [8.467, 5.591, 23.146], [6.995, 9.09, 24.534], [2.664, 3.845, 17.687], [7.092, 7.295, 21.124], [9.79, 3.856, 21.373], [8.139, 7.339, 24.958], [5.699, 3.844, 24.906], [5.743, 2.094, 22.948], [3.387, 3.69, 19.468], [1.745, 9.088, 24.535], [10.104, 2.728, 19.074], [7.096, 3.726, 20.566], [1.744, 5.59, 24.536], [4.331, 7.341, 23.435], [7.844, 0.334, 14.734], [4.313, 5.588, 19.395], [1.744, 2.09, 24.534], [0.449, 0.344, 24.907], [4.729, 2.089, 19.194], [9.582, 3.841, 23.434], [9.581, 7.342, 23.434], [0.448, 7.345, 24.91], [0.494, 2.095, 22.95], [9.881, 0.302, 17.293], [7.139, 0.442, 20.47], [8.451, 7.262, 19.631], [5.903, 5.554, 20.757], [3.217, 9.09, 23.146], [7.314, 8.828, 19.109], [8.449, 3.98, 18.933], [8.14, 0.34, 24.957], [1.807, 4.066, 20.674], [8.197, 0.17, 18.481], [4.605, 7.375, 21.272], [2.889, 7.338, 24.958], [3.216, 2.093, 23.145], [7.181, 5.737, 19.089], [8.466, 9.092, 23.146], [3.538, 0.319, 19.184], [2.89, 3.84, 24.959], [2.707, 7.256, 17.721], [9.58, 0.342, 23.433], [4.635, 3.807, 21.294], [5.971, 2.053, 20.83], [4.604, 0.325, 21.242], [4.33, 0.342, 23.433], [5.698, 0.345, 24.907], [0.496, 5.595, 22.951], [8.467, 2.092, 23.144], [5.698, 7.344, 24.909], [3.354, 7.489, 19.565], [0.495, 9.094, 22.95], [2.117, 9.405, 19.708], [5.389, 2.471, 12.149], [6.995, 5.59, 24.535], [5.745, 9.094, 22.951], [1.724, 7.124, 20.678], [7.635, 2.206, 18.291], [8.14, 3.84, 24.958], [0.5, 2.272, 20.78], [3.039, 0.216, 13.013], [10.209, 0.71, 14.166], [9.61, 7.18, 16.792], [3.961, 6.358, 16.049], [9.784, 5.632, 19.306], [6.551, 0.626, 12.952], [5.091, 1.2, 14.779], [6.856, 2.146, 16.006], [0.817, 8.742, 17.242], [1.15, 7.254, 13.492], [1.146, 2.202, 17.169], [5.19, 7.477, 12.088], [10.241, 0.385, 21.186], [9.468, 2.881, 14.534], [4.594, 8.463, 15.776], [2.776, 0.262, 17.357], [3.351, 10.262, 15.152], [6.664, 8.918, 15.412], [2.165, 10.458, 11.019], [8.676, 8.903, 11.19], [7.486, 6.488, 15.478], [5.387, 6.296, 13.991], [2.372, 6.184, 14.749], [6.109, 9.06, 13.297], [9.848, 8.841, 19.232], [3.205, 2.476, 13.238], [8.642, 0.84, 12.242], [9.785, 5.541, 14.621], [4.658, 9.069, 19.244], [1.827, 1.678, 15.048]]}, "structure_after_r2SCAN": {"cell_angstrom": [10.5, 10.5, 30.0], "elements": "O Si Si O O Si Si O O Si O O Si O O O O O Si O O O O O O O O O Si O O Si O O O Si Si O O O Si O O O Si O O Si O O Si Si Si O Si O O O O Si O O Si Si Si O Si Si O O O O O O Hf O Hf Hf O O O O Hf Hf O Hf O O O O O O Hf Hf O O Hf Hf O O Hf O O Hf Hf O O O O Hf Hf O O Hf O O Hf O O O O O Hf O O Hf O Hf O Hf O O O O Hf O O O Hf O O O O Hf O Pm O Sm O Sm O Pm Pm Pm Pm Sm O O O O Sm Sm Sm O O O O O O Pm O O O O", "tags": "011101000001011010001111010101010000000011110111101000111001010111011001112211222121221112221211221122122221111211211122121212111222221211221121111111111111111111111111111111", "positions_angstrom": [[0.079, 10.281, 7.393], [6.763, 5.356, 14.599], [9.391, 4.283, 13.59], [3.581, 1.814, 10.442], [1.404, 2.57, 7.189], [6.762, 3.765, 8.676], [5.028, 10.358, 6.757], [2.867, 2.865, 5.079], [10.083, 4.404, 7.413], [9.795, 4.608, 5.801], [2.537, 8.238, 8.161], [7.997, 4.077, 9.745], [1.362, 2.436, 5.568], [7.785, 4.612, 13.556], [4.076, 9.14, 10.571], [9.0, 10.304, 5.234], [8.462, 6.794, 9.832], [5.268, 10.115, 8.336], [1.043, 3.939, 7.989], [8.203, 4.44, 5.45], [8.562, 9.149, 8.667], [3.024, 6.881, 11.794], [1.17, 2.152, 11.82], [0.719, 8.961, 9.831], [4.459, 1.349, 6.454], [6.23, 4.35, 15.729], [0.972, 0.906, 5.177], [6.534, 5.911, 11.322], [0.024, 10.211, 5.755], [9.251, 4.687, 16.711], [4.045, 9.175, 6.224], [5.164, 1.974, 10.62], [6.815, 3.069, 7.233], [0.403, 8.743, 5.234], [2.076, 5.134, 7.594], [9.358, 0.05, 8.445], [3.682, 5.298, 7.816], [0.218, 3.483, 5.041], [10.279, 6.094, 5.351], [7.656, 1.917, 5.114], [7.351, 5.599, 10.006], [10.116, 4.291, 12.11], [1.421, 9.308, 14.612], [0.76, 3.605, 9.56], [0.621, 7.326, 5.974], [2.146, 4.53, 11.48], [5.987, 0.501, 10.606], [5.378, 9.676, 9.855], [6.447, 8.455, 10.095], [2.228, 7.192, 5.764], [9.27, 6.058, 15.861], [4.264, 2.882, 5.925], [7.805, 0.562, 5.979], [8.265, 0.832, 7.524], [9.6, 10.454, 11.349], [5.708, 2.828, 9.408], [6.368, 5.366, 8.653], [6.435, 10.212, 5.975], [4.238, 3.925, 7.182], [2.606, 5.867, 10.598], [4.31, 6.599, 7.062], [1.307, 6.46, 9.832], [3.308, 7.849, 6.772], [0.8, 3.578, 11.188], [1.12, 7.794, 8.856], [9.801, 0.668, 9.86], [7.058, 3.302, 5.662], [8.082, 8.35, 9.951], [3.729, 5.471, 9.476], [5.545, 3.432, 5.045], [0.199, 7.421, 7.559], [0.397, 9.954, 12.192], [7.429, 10.92, 17.087], [3.059, 2.082, 19.175], [5.237, 4.159, 22.858], [1.355, 4.162, 24.333], [6.891, 9.374, 20.211], [1.378, 9.333, 20.307], [6.652, 5.914, 22.375], [4.123, 5.909, 22.57], [3.797, 0.658, 24.381], [10.619, 7.65, 20.75], [7.901, 2.408, 23.959], [1.417, 5.913, 20.317], [9.374, 5.91, 22.57], [7.902, 9.408, 23.959], [3.397, 4.157, 17.15], [7.963, 7.616, 20.573], [10.65, 4.191, 20.746], [9.046, 7.658, 24.382], [6.606, 4.162, 24.33], [6.65, 2.412, 22.373], [4.251, 3.979, 18.903], [2.652, 9.407, 23.96], [10.942, 2.888, 18.552], [7.961, 4.13, 20.3], [2.651, 5.908, 23.961], [5.238, 7.66, 22.86], [8.283, 0.182, 14.646], [5.093, 5.938, 18.77], [2.651, 2.408, 23.958], [1.356, 0.662, 24.332], [5.59, 2.401, 18.558], [10.489, 4.159, 22.858], [10.488, 7.661, 22.859], [1.355, 7.664, 24.335], [1.401, 2.413, 22.375], [10.515, 0.589, 16.741], [8.069, 0.576, 20.127], [9.309, 7.527, 19.05], [6.715, 5.879, 20.21], [4.124, 9.408, 22.57], [8.126, 9.037, 18.474], [9.343, 4.242, 18.744], [9.047, 0.658, 24.381], [2.678, 4.389, 20.11], [9.051, 0.426, 18.17], [5.461, 7.661, 20.733], [3.796, 7.656, 24.383], [4.123, 2.411, 22.569], [8.03, 5.983, 18.646], [9.373, 9.41, 22.57], [4.441, 0.61, 18.658], [3.797, 4.158, 24.384], [2.886, 7.373, 17.631], [10.487, 0.66, 22.857], [5.487, 4.105, 20.674], [6.97, 2.347, 20.112], [5.514, 0.674, 20.639], [5.237, 0.66, 22.858], [6.605, 0.664, 24.331], [1.402, 5.914, 22.376], [9.374, 2.41, 22.569], [6.605, 7.662, 24.334], [4.129, 7.859, 19.095], [1.402, 9.412, 22.374], [3.058, 9.774, 19.396], [5.486, 2.479, 12.115], [7.902, 5.908, 23.96], [6.652, 9.412, 22.376], [2.639, 7.51, 20.407], [8.309, 2.464, 18.402], [9.047, 4.158, 24.383], [1.417, 2.588, 20.242], [3.319, 0.305, 12.756], [10.499, 0.805, 14.129], [9.826, 7.402, 16.587], [4.14, 6.182, 16.037], [10.688, 5.934, 18.772], [6.799, 0.625, 12.932], [5.655, 1.279, 14.84], [7.468, 2.336, 15.827], [1.312, 8.72, 16.721], [1.212, 7.466, 13.297], [1.939, 2.268, 16.838], [5.239, 7.48, 12.14], [11.113, 0.714, 20.65], [9.509, 2.947, 14.468], [4.964, 8.41, 15.985], [3.408, 0.463, 16.956], [3.998, 10.2, 14.808], [7.078, 9.012, 15.702], [2.223, 10.513, 10.813], [8.594, 9.141, 11.274], [7.744, 6.531, 15.346], [5.489, 6.125, 14.002], [2.382, 6.666, 14.832], [5.927, 9.145, 13.555], [10.647, 9.228, 18.723], [3.28, 2.525, 12.877], [8.915, 1.086, 12.227], [10.016, 5.681, 14.376], [5.503, 9.345, 18.701], [2.081, 1.941, 14.697]]}, "notes_on_the_results": {"known_limit": "Where our DFT code holds a lanthanide's 4f shell in the core, it uses pslibrary's PAW files with an added f projector. That projector was set by agreement with VASP, so a repeat in VASP isn't wholly independent. "}, "run_times": ["melt and quench of 2 cells with the learned potential PET-MAD, 64 runs (174 atoms): 3,325 to 5,804 s each on 4 vCPUs (AMD EPYC, Intel Xeon).", "r²SCAN relaxation in our DFT code, 128 runs (174 atoms): 193 to 1,130 s each on 16 vCPUs (AMD EPYC, Intel Xeon).", "HSE06 single point in our DFT code, 4 runs (174 atoms): 570 to 1,102 s each on 16 vCPUs (AMD EPYC, Intel Xeon)."]}